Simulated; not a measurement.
{"formula": "Na2Tm2B2TeO10", "space_group": "P2_1/c", "property": "elastic stiffness", "method": {"name": "r²SCAN, from the stresses under strains of about 1% with the atoms relaxed, at 0 K", "program": "our DFT code", "known_error": "In our tests of r²SCAN on semiconductors and insulators without moments, the bulk modulus was typically 6% from the measured one (167 crystals), and the shear modulus 4%, mostly too high (57)."}, "notes": ["The constants are the independent ones, in Voigt's notation, with x along a and y in the plane of a and b.", "The first three moduli are a polycrystal's, as Hill's means of Reuss's and Voigt's bounds, and they give the sound speeds and the Debye temperature. The hydrostatic bulk modulus is a single crystal's, in the limit of zero pressure. The minimum conductivity is Cahill's estimate of what vibrations alone would carry in the same solid fully disordered, at high temperature, and isn't the crystal's.", "An elastically stable crystal can still have unstable vibrations.", "With 4f held in the core, any softening from those electrons' order or their response to a strain is left out. In our tests on 19 such crystals of trivalent lanthanides, eight of them elements, the bulk modulus was typically 4% from the measured one.", "The values leave out spin–orbit coupling.", "The remaining notes are on the crystal's structure and ground state.", "Tm is calculated as trivalent, with its 4f electrons held in the core, so their moment and levels are left out. Its PAW file is pslibrary's, regenerated with an added f projector that was set by agreement with VASP.", "Tm's empty 4f level may really lie below the conduction band, and narrow the gap.", "The gap in r²SCAN is usually too narrow, unless a real 4f level lies inside it.", "The ground state's values with spin–orbit coupling are our DFT code's without it, plus the changes that VASP finds in r²SCAN, since our DFT code can't add it with our PAW files that hold 4f electrons in the core."], "values": {"bulk_modulus_GPa": 115, "shear_modulus_GPa": 52.1, "young_modulus_GPa": 136, "poisson_ratio": 0.3, "elastically_stable": true, "elastic_constants_GPa": {"C11": 187, "C12": 88.8, "C13": 65.8, "C22": 200, "C23": 68.8, "C33": 214, "C44": 48.9, "C55": 47.8, "C66": 51.2, "C15": -2.9, "C25": 9.6, "C35": -35.1, "C46": 3.2}, "density_g_per_cm3": 5.79, "hydrostatic_bulk_modulus_GPa": 114, "bulk_modulus_bounds_GPa": [114, 116], "shear_modulus_bounds_GPa": [49.6, 54.7], "universal_anisotropy_index": 0.54, "bulk_over_shear_modulus": 2.21, "young_moduli_along_x_y_z_GPa": [141, 143, 153], "linear_compressibilities_along_x_y_z_per_TPa": [3.09, 2.39, 3.31], "longitudinal_sound_speed_km_per_s": 5.64, "transverse_sound_speed_km_per_s": 3.0, "mean_sound_speed_km_per_s": 3.35, "debye_temperature_K": 440, "minimum_lattice_thermal_conductivity_W_per_m_K": 1.3}, "structure": {"cell": {"a": 6.253, "b": 9.816, "c": 6.658, "beta": 103.54}, "sites": [["Na", "4e", 0.4153, 0.1108, 0.83], ["Tm", "4e", 0.1264, 0.6664, 0.0225], ["B", "4e", 0.3373, 0.0999, 0.3725], ["Te", "2a", 0, 0, 0], ["O", "4e", 0.0041, 0.1516, 0.8211], ["O", "4e", 0.1621, 0.6168, 0.3623], ["O", "4e", 0.1959, 0.0611, 0.4904], ["O", "4e", 0.2915, 0.0629, 0.1614], ["O", "4e", 0.4778, 0.6715, 0.0521]], "relaxed_in": "r²SCAN", "starting_structure": "a measured one from the Crystallography Open Database"}, "ground_state": {"method": "r²SCAN", "program": "our DFT code", "energy_above_hull_meV_per_atom": 0, "magnetic_order_without_4f_moments": "none"}, "run_times": {"this_property": ["Our DFT code, r²SCAN relaxation in a fixed cell for the elastic constants, 9 runs (34 atoms, 48 k-points): from 22 s (4 steps) to 48 s (6 steps) on 16 vCPUs (AMD EPYC), summing to 5.3 min."]}}